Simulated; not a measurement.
{"formula": "Y3ScO6", "space_group": "Cmc2_1", "property": "point defect", "of": {"defect": "Zr on Sc's site"}, "method": {"name": "HSE06 supercell at one k-point, with the atoms held where r²SCAN left them after a search in PBEsol, and corrected for its size", "program": "VASP 6.6.1, with our DFT code for the band gap and the permittivities, and pydefect 0.10.1 for the correction"}, "notes": ["Charges from +1 to −1 were calculated, in a supercell of 80 atoms whose images lie 10.5 Å apart. There, at one mean-value k-point, away from Γ, VASP relaxed eleven defect structures with PBEsol, and then, with r²SCAN, the best at each charge that the defect held. A relaxation stops, often at its first step in the second functional, once it is predicted to gain under 4 meV more in the first or 8 meV in the second, and that gain is counted. One that runs out of steps may have up to 50 meV left. The size correction (after Kumagai and Oba) uses a static permittivity of 14.4 to 17.9 by axis.", "VASP then ran HSE06 on four of the defect's structures and on the perfect cell, with the atoms held. Those are the states that were stable in r²SCAN or might become so, with any other spin that lay lowest in PBEsol but that neither of the two could hold, and the hybrid hasn't tested any other charge. The valence-band top is the perfect cell's highest level, moved by r²SCAN's step from its k-point to the true top, and the gap of 5.4 eV is HSE06's by our DFT code.", "Where Zr has a partly filled d or f shell, its levels are less sure, since its structures and spins come from semilocal functionals, and a hybrid too can misplace such a shell.", "Each charge's spin was chosen at a k-point that splits degenerate levels, and in PBEsol unless another came close there, so a higher one may be the true one. Only the nearest neighbours are listed, so longer bonds may be left out.", "The remaining notes are on the crystal's structure and ground state.", "The gap in r²SCAN is typically 20 to 30% too narrow, by our tests."], "caution": "Some of these results are doubtful; see the notes after them.", "structure": {"cell": {"a": 8.909, "b": 10.938, "c": 5.533}, "sites": [["Y", "4a", 0, 0.1028, 0], ["Y", "8b", 0.1998, 0.3874, 0.053], ["Sc", "4a", 0, 0.3388, 0.57], ["O", "4a", 0, 0.2775, 0.2254], ["O", "4a", 0, 0.4825, 0.8346], ["O", "8b", 0.1557, 0.2477, 0.7494], ["O", "8b", 0.1608, 0.0147, 0.2743]], "relaxed_in": "r²SCAN", "starting_structure": "a calculated one from the Alexandria database"}, "values": {"host_band_gap_eV": 5.39, "stable_charges": [1, 0, -1], "transition_levels": [{"charges": "+1/0", "above_valence_band_eV": 4.65, "below_conduction_band_eV": 0.74}, {"charges": "0/-1", "above_valence_band_eV": 4.89, "below_conduction_band_eV": 0.5}]}, "ground_state": {"method": "r²SCAN", "program": "our DFT code", "energy_above_hull_meV_per_atom": 66, "magnetic_order": "none"}, "notes_on_the_results": {"notes": ["As the Fermi level rises through the gap, the defect's charge goes from +1 to 0, then −1. (+1/0) lies 4.65 eV above the valence-band top and 0.74 eV below the conduction-band bottom. (0/−1) lies 4.89 eV above the valence-band top and 0.50 eV below the conduction-band bottom.", "Counting from the valence-band top, the study from r²SCAN's energies, in the same gap, has (+1/0) at 4.44 eV; (0/−1) unsettled at 4.98 eV. That study's energy at a charge of 0 isn't plain r²SCAN's, whose self-interaction tends to spread a carrier. The trapped electron's energy is taken from its orbital, as calculated in the same structure without that carrier.", "At a charge of +1, it has 5 O at 1.98 to 2.26 Å, where Sc had 5 O at 1.98 to 2.35 Å. At a charge of 0, with one unpaired electron and 64% of the atoms' spin on one Zr, it has 5 O at 2.02 to 2.18 Å, where Sc had 5 O at 1.98 to 2.35 Å. At a charge of −1, with two unpaired electrons and 49% of the atoms' spin on one Zr, it has 5 O at 2.01 to 2.24 Å, where Sc had 5 O at 1.98 to 2.35 Å.", "With self-interaction taken out, the study in r²SCAN traps an electron 0.96 eV from the conduction-band bottom, at a charge of 0. Methods can differ by half an eV or more on such a carrier, even on one structure.", "The charge 0 is stable by only 0.12 eV, which is within this method's error, so it may not be stable at all. In the study in r²SCAN, the last electron at a charge of −1 is bound hardly more deeply, if at all, than one that traps itself in the perfect crystal, which gains 0.38 eV with its self-interaction avoided. So it may belong or pass to the host, and that charge may not be stable. HSE06 often makes so wide a gap too narrow, by a few tenths of an eV or, in the widest, by over 2 eV, so levels may lie further from one edge or both than is given, and one just inside the true gap may be missed.", "The remaining notes are on the crystal's structure and ground state.", "The crystal lies 66 meV per atom above another structure of this formula, one built by analogy with a form of Ho₃ScO₆, in space group R-3."], "on_the_method": {"known_error": "Twenty donors' levels were 0.13 eV from measured ones on average, but the eight deeper than 0.1 eV were 0.3 off and the worst 1.2."}}, "run_times": {"this_property": ["Our DFT code, r²SCAN single point (20 atoms, 36 k-points): 12 s on 4 vCPUs (AMD EPYC).", "Our DFT code, HSE06 single point with band energies (20 atoms, 36 k-points, bands at 3 k-points): 87 s on 16 vCPUs (AMD EPYC).", "Our DFT code, r²SCAN single point with band energies (20 atoms, 64 k-points, bands at 4 k-points): 14 s on 4 vCPUs (AMD EPYC).", "Our DFT code, r²SCAN DFPT Γ-point phonons, permittivity and Born charges with their ground state (20 atoms, 36 k-points, further k-points of its own for the field's response): 52 s on 16 vCPUs (AMD EPYC).", "pydefect, finite-size charge corrections, 21 runs: 2 to 4 s each on 4 vCPUs, summing to 52 s.", "Its runs, timed or not, include those on the perfect crystal, and the semilocal search for the defect's structures."]}}